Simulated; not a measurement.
{"formula": "YAuZnGa2", "space_group": "I-4m2", "property": "Bader charges", "method": {"name": "r²SCAN, with Bader's analysis of the density", "program": "our DFT code", "known_error": "In our tests on over 100 crystals, our DFT code's and VASP's mean charges of an element differed by 0.01 e in the median, and by about 0.3 e at most, in perchlorates, where our DFT code's match a calculation with all the electrons."}, "notes": ["A Bader charge is not an oxidation state: in a salt it's usually smaller, and in an alloy it also counts how the atoms share the space.", "Our own script averages the atoms' charges, and gives any maximum of the density on a bond between two like atoms of a non-metal or metalloid to those atoms.", "Electrons between the atoms, as in an electride, count as an atom's unless the density has a maximum there.", "The values leave out spin–orbit coupling."], "structure": {"cell": {"a": 4.182, "c": 10.672}, "sites": [["Y", "2a", 0, 0, 0], ["Au", "2c", 0, 0.5, 0.25], ["Zn", "2d", 0, 0.5, 0.75], ["Ga", "4e", 0, 0, 0.3877]], "relaxed_in": "r²SCAN", "starting_structure": "a calculated one from the Alexandria database"}, "values": {"mean_charges_e": {"Y": 1.71, "Au": -1.15, "Zn": 0.03, "Ga": -0.3}, "mean_basin_volumes_Å3": {"Y": 16.7, "Au": 24.5, "Zn": 15.6, "Ga": 18.3}}, "ground_state": {"method": "r²SCAN", "program": "our DFT code", "energy_above_hull_meV_per_atom": 5, "magnetic_order": "none"}, "run_times": {"this_property": ["Our DFT code, r²SCAN single point with Bader charges (5 atoms, 972 k-points): 22 s on 4 vCPUs (AMD EPYC)."]}}